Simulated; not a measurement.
{"material": "GaN with Mg on 16.7% of the cation sites and Hf on 16.7% of the cation sites, as a (0001) film at -2% biaxial strain", "wanted": "its permittivity, stiffness and piezoelectric constants", "series": ["GaN with 8 Mg on cation sites and 8 X on cation sites, in a cell of 48 formula units, as a film at -2% strain: the element X changes", "GaN with n Mg on cation sites and n Hf on cation sites, in a cell of 48 formula units, as a film at -2% strain: the number n changes", "GaN with 8 Mg on cation sites and 8 Hf on cation sites, in a cell of 48 formula units, as a film: the strain changes", "GaN with 8 X on cation sites and 8 Hf on cation sites, in a cell of 48 formula units, as a film at -2% strain: the element X changes"], "method": "Plane-wave PAW DFT in our DFT code, at 0 K, in a neutral periodic cell of 48 formula units, Ga32Mg8Hf8N48, with a smooth cutoff centred at 570 eV (510 in HSE06). Structures were searched with the learned potential PET-MAD, and relaxed on the forces of r²SCAN+rVV10. The cations are in one fixed quasi-random arrangement. The film is a bulk cell with no surfaces, whose plane is held at this strain from the same composition's stress-free wurtzite phase (positive is tensile). Its height is free. Values in r²SCAN, PBEsol and LDA are each relaxed again in that functional, on its own lattice. Gaps are between the last filled and the first empty level on four k-points that include Γ, after a search for lower electronic states, and HSE06's are on the r²SCAN+rVV10 structures. Optical permittivities and Born charges are by perturbation theory, on k-points that our DFT code refines. The ions' harmonic response, the stiffness and the Berry phases are by finite differences on a shifted 2×2×2 k-mesh.", "definitions": "Permittivities are relative and at fixed strain, stiffnesses are at fixed field, and piezoelectric constants are the proper ones. All are those of one domain, with no part from moving walls, hopping defects or a change of phase. Axis 3 is c, from a cation to the anion that it bonds along c, and the tensors are averaged about it. d33f = e33/C33 and e31f = e31 − e33·C13/C33 are a clamped film's, kt² = e33²/(e33² + ε₀·ε33·C33), and the sound speed is the longitudinal one at open circuit. Stiffnesses are the slopes of the stress in the strained state, and C13 is that of σ3. The effective polar frequency is that at which one vibration with all the Born charges' strength would give the ions' part of the permittivity. The shifts are means along axis 3, for a field or a strain along it, and linearity is tested only there. Coordinations are Hoppe's effective ones.", "known_errors": ["Mean errors of r²SCAN+rVV10 against measurements at room temperature, with marks that were set beforehand: undoped wurtzites' stiffness, 5% on 15 values (mark 10%); undoped wurtzites' piezoelectric constants, 17% on 6 values (mark 20%); undoped wurtzites' static permittivity, 8% on 5 values (mark 15%); d33 in wurtzite alloys other than AlScN, 57% on 4 values (mark 30%), which misses; their gain in d33, 37% on 6 changes with doping (mark 50%); wurtzites' optical permittivity, 12% on 11 values (mark 10%) and 37% on 5 changes with doping (mark 50%), which misses.", "For GaN alone, the sizes were off by these amounts: static permittivity +0 to +1% (2 values); stiffness −2 to +5% (5 values); optical permittivity +1% (1 value).", "Most alloys' measured values are films' or resonators', and laboratories differ by up to about half, so that error may not all be the method's. Strained films, GaN's piezoelectric constants and hosts other than AlN, GaN and ZnO weren't checked against measurements.", "Against denser k-meshes, in three alloys, the semilocal permittivities, stiffnesses and e33 moved by 0.2% at most, and the shears' e by under 2%.", "In 8 polar cells VASP, along our DFT code's patterns of shifts, differed on average by 12.6% in the ions' part of ε33, 1.2% in e33 and 0.3% in C33.", "In 12 nitride alloys, the standard deviation between two or three quasi-random arrangements was 0 to 8% in e33, 1 to 12% in d33f and 0 to 5% in ε33."], "phases": {"wurtzite": {"static_permittivity_33": {"r²SCAN+rVV10": 11.44, "r²SCAN": 11.5, "PBEsol": 12.16, "LDA": 11.8}, "static_permittivity_11": {"r²SCAN+rVV10": 9.82, "r²SCAN": 9.85, "PBEsol": 10.46, "LDA": 10.17}, "optical_permittivity_33": {"r²SCAN+rVV10": 5.76, "r²SCAN": 5.73, "PBEsol": 6.3, "LDA": 6.18}, "optical_permittivity_11": {"r²SCAN+rVV10": 5.51, "r²SCAN": 5.49, "PBEsol": 6.03, "LDA": 5.92}, "e33_C_per_m2": {"r²SCAN+rVV10": 1.08, "r²SCAN": 0.99, "PBEsol": 1.02, "LDA": 1.12}, "e31_C_per_m2": {"r²SCAN+rVV10": -0.63, "r²SCAN": -0.6, "PBEsol": -0.62, "LDA": -0.65}, "e15_C_per_m2": {"r²SCAN+rVV10": -0.41, "r²SCAN": -0.38, "PBEsol": -0.4, "LDA": -0.42}, "d33f_pm_per_V": {"r²SCAN+rVV10": 3.57, "r²SCAN": 3.28, "PBEsol": 3.58, "LDA": 3.69}, "e31f_C_per_m2": {"r²SCAN+rVV10": -1.05, "r²SCAN": -0.98, "PBEsol": -1.03, "LDA": -1.1}, "thickness_coupling_kt2_percent": {"r²SCAN+rVV10": 3.7, "r²SCAN": 3.1, "PBEsol": 3.3, "LDA": 3.8}, "C33_GPa": {"r²SCAN+rVV10": 302, "r²SCAN": 301, "PBEsol": 286, "LDA": 302}, "C11_GPa": {"r²SCAN+rVV10": 309, "r²SCAN": 308, "PBEsol": 290, "LDA": 307}, "C12_GPa": {"r²SCAN+rVV10": 151, "r²SCAN": 147, "PBEsol": 143, "LDA": 153}, "C13_GPa": {"r²SCAN+rVV10": 119, "r²SCAN": 115, "PBEsol": 114, "LDA": 123}, "C44_GPa": {"r²SCAN+rVV10": 70, "r²SCAN": 71, "PBEsol": 65, "LDA": 68}, "sound_speed_along_c_km_per_s": {"r²SCAN+rVV10": 6.88, "r²SCAN": 6.87, "PBEsol": 6.7, "LDA": 6.82}, "gap_eV": {"r²SCAN+rVV10": 2.12, "r²SCAN": 2.12, "PBEsol": 1.64, "LDA": 1.82, "HSE06": 2.92}, "lattice_constants_A": {"r²SCAN+rVV10": [3.213, 5.297], "r²SCAN": [3.219, 5.31], "PBEsol": [3.217, 5.308], "LDA": [3.187, 5.261]}, "what_explains_them_in_r²SCAN+rVV10": {"c_over_a": 1.649, "mean_u": 0.3756, "least_and_most_buckling_of_a_column_A": [0.53, 0.73], "volume_per_cation_site_A3": 23.67, "density_g_per_cm3": 6.613, "by_element": {"Ga": {"coordination": 3.9, "bond_A": 1.94, "bader_charge_e": 1.65, "born_charge_11_33_e": [2.66, 2.79], "shift_against_N_pm_per_MV_per_cm": 0.25, "shift_against_N_pm_per_percent_of_strain": 0.69}, "Mg": {"coordination": 4.0, "bond_A": 2.041, "bader_charge_e": 1.69, "born_charge_11_33_e": [1.87, 2.01], "shift_against_N_pm_per_MV_per_cm": 0.24, "shift_against_N_pm_per_percent_of_strain": 1.04}, "Hf": {"coordination": 4.0, "bond_A": 2.029, "bader_charge_e": 2.31, "born_charge_11_33_e": [3.55, 3.81], "shift_against_N_pm_per_MV_per_cm": 0.3, "shift_against_N_pm_per_percent_of_strain": 2.03}, "N": {"coordination": 3.9, "bond_A": 1.969, "bader_charge_e": -1.77, "born_charge_11_33_e": [-2.68, -2.83]}}, "mean_stress_in_the_plane_GPa": -6.9, "effective_polar_frequency_11_33_per_cm": [552, 506], "ions'_part_of_the_permittivity_33": {"linear": 5.69, "between fields of ±1 MV/cm": 5.69}, "with_the_ions_clamped": {"e33_C_per_m2": -0.88, "C33_GPa": 419}, "ions'_part_of_e33_C_per_m2": {"linear": 1.95, "between strains of ±0.5%": 1.95}}}}, "changes": {"from": "GaN with Mg on 16.7% of the cation sites and Hf on 16.7% of the cation sites, as a (0001) film at 0% biaxial strain", "the wurtzite phase's static permittivity along c": {"r²SCAN+rVV10": -0.89, "r²SCAN": -0.84, "PBEsol": -0.93, "LDA": -0.95, "methods_agree_on_the_sign": "yes"}, "the wurtzite phase's e33, in C/m²": {"r²SCAN+rVV10": -0.58, "r²SCAN": -0.56, "PBEsol": -0.58, "LDA": -0.6, "methods_agree_on_the_sign": "yes"}, "the wurtzite phase's d33 with its plane clamped, in pm/V": {"r²SCAN+rVV10": -3.01, "r²SCAN": -2.83, "PBEsol": -3.13, "LDA": -3.18, "methods_agree_on_the_sign": "yes"}, "the wurtzite phase's thickness coupling kt², in %": {"r²SCAN+rVV10": -5.4, "r²SCAN": -4.9, "PBEsol": -5.2, "LDA": -5.7, "methods_agree_on_the_sign": "yes"}, "the wurtzite phase's C33, in GPa": {"r²SCAN+rVV10": 49, "r²SCAN": 48, "PBEsol": 47, "LDA": 51, "methods_agree_on_the_sign": "yes"}}, "r²SCAN+rVV10_structure_of_the_wurtzite_phase": {"cell_A": [[9.638, 0.0, 0.0], [0.0, 11.129, 0.0], [0.0, 0.0, 10.595]], "fractional_positions": {"Ga": "0.9941 0.0057 0.9956; 0.1683 0.2423 0.0003; 0.0035 0.1624 0.2484; 0.9957 0.0053 0.5017; 0.1638 0.2477 0.5029; 0.0006 0.1680 0.7483; 0.1683 0.4108 0.7468; 0.9951 0.6708 0.2583; 0.1636 0.9293 0.2517; 0.9983 0.4964 0.5118; 0.9924 0.6673 0.7457; 0.1674 0.9273 0.7491; 0.3288 0.1655 0.2547; 0.5020 0.4071 0.2536; 0.5042 0.2436 0.5046; 0.3359 0.4962 0.0013; 0.5048 0.7546 0.9884; 0.5024 0.9269 0.2542; 0.5108 0.7591 0.5094; 0.4978 0.9160 0.7493; 0.8317 0.2406 0.9927; 0.6677 0.1579 0.2549; 0.6681 0.9981 0.5020; 0.8334 0.2443 0.5054; 0.6658 0.1629 0.7428; 0.8280 0.4122 0.7456; 0.6610 0.5012 0.9907; 0.8340 0.9228 0.2525; 0.6719 0.4998 0.5107; 0.8313 0.7556 0.5067; 0.6676 0.6679 0.7503; 0.8350 0.9213 0.7524", "Mg": "0.1687 0.4084 0.2512; 0.3370 0.0011 0.9985; 0.3372 0.0060 0.4972; 0.3338 0.1622 0.7429; 0.5015 0.4141 0.7473; 0.3370 0.6668 0.7582; 0.6685 0.9949 0.9948; 0.8264 0.7576 0.9948", "Hf": "0.9978 0.4947 0.9930; 0.1562 0.7599 0.9928; 0.1663 0.7577 0.5083; 0.5017 0.2473 0.9983; 0.3335 0.6700 0.2367; 0.3358 0.4946 0.4997; 0.8352 0.4088 0.2538; 0.6695 0.6694 0.2498", "N": "0.9974 0.0009 0.1847; 0.1643 0.2410 0.1834; 0.9976 0.1683 0.4341; 0.1572 0.4168 0.4435; 0.9988 0.0041 0.6843; 0.1577 0.2515 0.6840; 0.0006 0.1714 0.9345; 0.1742 0.4120 0.9365; 0.9976 0.5074 0.1877; 0.1538 0.7575 0.1914; 0.9951 0.6631 0.4434; 0.1551 0.9217 0.4335; 0.9975 0.4987 0.6963; 0.1576 0.7541 0.6995; 0.9936 0.6623 0.9296; 0.1589 0.9277 0.9329; 0.3338 0.9998 0.1976; 0.5031 0.2446 0.1958; 0.3326 0.1813 0.4356; 0.5159 0.4132 0.4364; 0.3333 0.9885 0.6855; 0.5087 0.2457 0.6822; 0.3306 0.1721 0.9377; 0.4979 0.4212 0.9426; 0.3434 0.4947 0.1909; 0.5046 0.7602 0.1817; 0.3405 0.6720 0.4332; 0.5101 0.9132 0.4350; 0.3248 0.4983 0.6855; 0.5076 0.7494 0.6867; 0.3318 0.6649 0.9613; 0.4996 0.9100 0.9301; 0.6686 0.9991 0.1920; 0.8332 0.2406 0.1819; 0.6709 0.1644 0.4378; 0.8349 0.4145 0.4468; 0.6689 0.9973 0.6849; 0.8341 0.2483 0.6872; 0.6716 0.1671 0.9272; 0.8227 0.4095 0.9356; 0.6651 0.4947 0.1837; 0.8392 0.7555 0.1937; 0.6706 0.6651 0.4430; 0.8354 0.9170 0.4387; 0.6746 0.5050 0.6888; 0.8325 0.7533 0.6885; 0.6614 0.6618 0.9365; 0.8430 0.9220 0.9305"}}, "run_times": ["one phase's search with PET-MAD, and its r²SCAN+rVV10 relaxations in our DFT code, 2 runs (96 atoms): 219 to 232 s each on 8 vCPUs (AMD EPYC).", "one phase's r²SCAN+rVV10 relaxations in our DFT code as a clamped film, with starts and steps from PET-MAD (96 atoms): 175 s on 8 vCPUs (Intel Xeon).", "r²SCAN+rVV10 relaxations and responses to fields and strains, for 1 phase, in our DFT code (96 atoms): 135 s on one H100.", "the phases relaxed again in r²SCAN, in our DFT code, with steps from PET-MAD (96 atoms): 192 s on 8 vCPUs (Intel Xeon).", "r²SCAN relaxations and responses to fields and strains, for 1 phase, in our DFT code (96 atoms): 91 s on one H100.", "the phases relaxed again in PBEsol, in our DFT code, with steps from PET-MAD (96 atoms): 89 s on 8 vCPUs (Intel Xeon).", "PBEsol relaxations and responses to fields and strains, for 1 phase, in our DFT code (96 atoms): 79 s on one H100.", "the phases relaxed again in LDA, in our DFT code, with steps from PET-MAD (96 atoms): 76 s on 8 vCPUs (AMD EPYC).", "LDA relaxations and responses to fields and strains, for 1 phase, in our DFT code (96 atoms): 76 s on one H100.", "HSE06 single points in our DFT code, with a search for lower electronic states (96 atoms): 13 s on one H100."]}